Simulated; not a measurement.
{"formula": "Ga2Te5", "space_group": "I4/m", "property": "self-trapping of a carrier as a small polaron", "of": {"carrier": "electron"}, "method": {"name": "r²SCAN+rVV10 supercell at one k-point, searched from several distortions in PBEsol, with the carrier's self-interaction avoided by taking its energy from an orbital of the distorted, neutral cell and its forces from a run with a twentieth of it", "program": "VASP 6.6.1, with our DFT code for the permittivities", "known_error": "In 34 cases in oxides and halides, of which only three were free holes, it agreed with measurement on whether a carrier traps itself."}, "notes": ["A starting distortion around a single atom was calculated for Ga, and for no other element.", "The values leave out spin–orbit coupling.", "The remaining notes are on the crystal's structure and ground state.", "Without spin–orbit coupling, a narrow gap in r²SCAN+rVV10 of a compound of Sb, Te, Hg or Tl can be too wide as well as too narrow."], "caution": "The crystal's structure or ground state is in some doubt; see the notes after the results.", "values": {"trapping_energy_eV": 0.0}, "structure": {"cell": {"a": 8.004, "c": 6.862}, "sites": [["Ga", "4d", 0, 0.5, 0.25], ["Te", "2a", 0, 0, 0], ["Te", "8h", 0.1855, 0.3303, 0]], "relaxed_in": "r²SCAN+rVV10", "starting_structure": "a calculated one from the Materials Project"}, "ground_state": {"method": "r²SCAN+rVV10", "program": "our DFT code", "energy_above_hull_meV_per_atom": 0, "magnetic_order": "none"}, "notes_on_the_results": {"notes": ["The supercell has 56 atoms, and its images lie 13.2 Å apart. In that cell, at one mean-value k-point, away from Γ, VASP relaxed two starting distortions with PBEsol, in which none bound the electron, and then the likeliest of them with r²SCAN+rVV10. In r²SCAN+rVV10, at that k-point, the undistorted cell's lowest empty orbital is 51% on Te and 49% on Ga, counting only what lies within spheres about the atoms, which would miss much of it if it is s-like.", "No self-trapped electron was found. From the likeliest starting structure it spread too far to count as localised in both functionals, even when the forces that it exerts on the atoms were artificially increased. So the trapping energy is given as 0. A large polaron, wider than the cell, isn't ruled out.", "The remaining notes are on the crystal's structure and ground state.", "Only estimates put some other structures of this formula higher, so one may still be lower. They rest on stored DFT results in our DFT code's r²SCAN, shifted by a fit to the scale of our DFT code's r²SCAN+rVV10. Only the shift depends on structures that a learned potential relaxed."]}, "run_times": {"this_property": ["Our DFT code, r²SCAN single point, 2 runs (7 atoms): 4 s (45 k-points) and 6 s (192 k-points) on 4 vCPUs (AMD EPYC).", "Our DFT code, r²SCAN single point with band energies, 2 runs (7 atoms, 45 k-points): 6 s (bands at 30 k-points) and 7 s (bands at 43 k-points) on 4 vCPUs (AMD EPYC).", "Our DFT code, r²SCAN DFPT Γ-point phonons, permittivity and Born charges with their ground state (7 atoms, 96 k-points, 7×7×7 k-mesh for the density and further k-points of its own for the field's response): 48 s on 16 vCPUs (AMD EPYC)."]}}